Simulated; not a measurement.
{"material": "amorphous In₇Se₆₉Te₂₄", "nominal_atomic_percent": {"In": 7.0, "Se": 69.0, "Te": 24.0}, "how_its_cells_were_made": "A learned potential (a NEP) cooled 6 melts of about 100 atoms (starting temperature 1200 K) at 0.7 K/ps, under 0.3 GPa, and another, PET-MAD, annealed them. VASP, in r²SCAN+rVV10 without spin, then relaxed each glass's atoms and volume at 0 K. The melts were cooled under a load, which was chosen to bring six trial glasses near their measured densities. So fast a quench leaves more disorder than a real glass has, and the composition may really crystallise or unmix.", "cells": 5, "density": {"method": "The volume that VASP's r²SCAN+rVV10 gave after the learned potential's quench.", "known_error": "It was about 4% under the measured density in 32 chalcogenide glasses and films.", "g_per_cm3": 4.89}, "thermal_conductivity": {"method": "Calculated by the harmonic theory of Allen and Feldman, in r²SCAN+rVV10 without spin, by our plane-wave PAW DFT code. That relaxed each cell's atoms again at its volume, to 0.003 eV/Å, and found its force constants by perturbation theory, at 300 eV and Γ. They were interpolated to 4×4×4 wavevectors, with the long-ranged forces of the Born charges. Those forces are left out in cells 1 and 4, where the filled and empty levels at that k-point, which may be a defect's, lie within 0.5 eV, and the levels there are smeared by 0.05 eV. A mode's diffusivity sums its couplings to the others by the heat flux, and we gave that sum's delta function a Gaussian's standard deviation of 0.3 to 0.32 meV, which is four spacings of the lower half of the modes. The modes have Bose–Einstein statistics, and the structure is frozen at every temperature. Anharmonicity, the long free paths of sound waves, any electrons' heat and a film's interfaces are left out.", "known_error": "It usually reads low, and it failed its check on changes. For about 35 chalcogenide glasses and films at room temperature, it gave a median of about 0.75 of the measured value, and 0.6 to 1.15 for eight in ten. Most bulk selenides read about 0.7, as did Ge₂Sb₂Te₅, the best-measured film, while one laboratory's films and two Te-rich glasses mostly read high. It followed the changes among bulk Ge–Ga–Se glasses, but among like tellurides it did worse than assuming none. Other temperatures are unchecked, and many such glasses soften or crystallise below 600 K.", "numerical_tests": "In tests on about ten chalcogenide cells, another k-point moved the value at 300 K by up to 4%, and the recommended 500 eV by about 1% at most. Leaving out the Born charges' forces lowered it by 2 to 6%. VASP's force constants, with our own sum, gave 7% more in one cell. Twice the atoms moved GeSe₂'s by −1 ± 3%.", "at_300_k_w_per_m_k": 0.138, "its_standard_error_over_the_cells": 0.003, "by_cell_at_300_k_w_per_m_k": {"1": 0.134, "2": 0.143, "3": 0.133, "4": 0.145, "5": 0.132}, "thermal_diffusivity_at_300_k_mm2_per_s": 0.109, "by_temperature_w_per_m_k": {"100 K": 0.128, "150 K": 0.134, "200 K": 0.136, "250 K": 0.137, "300 K": 0.138, "400 K": 0.138, "500 K": 0.138, "600 K": 0.139}}, "minimum_thermal_conductivity": {"method": "Cahill and Pohl's formula, for comparison, with the speeds of sound from Voigt's averages of VASP's r²SCAN+rVV10 elastic constants. For those a learned potential proposed how the ions follow a strain.", "known_error": "It reads high. For about 35 chalcogenides, the value at 300 K was a median 1.3 times the measured one, and 1.1 to 2.1 for eight in ten. Such cells' Young's moduli average about 14% under the measured ones, so the speeds are probably a little low.", "longitudinal_and_transverse_speeds_km_per_s": [2.13, 1.15], "at_300_k_w_per_m_k": 0.24, "at_high_temperature_w_per_m_k": 0.25}, "thermodynamics": {"method": "Our harmonic sums over the same r²SCAN+rVV10 modes of our DFT code, at constant volume.", "known_error": "They weren't checked against measurements. They leave out anharmonicity, expansion, the glass transition and the configurational entropy.", "heat_capacity_j_per_g_k": {"100 K": 0.206, "150 K": 0.235, "200 K": 0.248, "250 K": 0.255, "300 K": 0.258, "400 K": 0.262, "500 K": 0.264, "600 K": 0.265}, "vibrational_entropy_at_300_k_j_per_k_and_mole_of_atoms": 46.2, "zero_point_energy_mev_per_atom": 21.6}, "vibrations": {"method": "Our sums over the same harmonic r²SCAN+rVV10 modes and Allen–Feldman diffusivities of our DFT code, with the cells pooled. A participation ratio is 1 where all atoms share a mode's energy equally.", "known_error": "They weren't checked against measurements. In four cells of various glasses, VASP's wavenumbers agreed within about 5 cm⁻¹ (root mean square). So small a cell describes the lowest band poorly, and overstates a localised mode's participation ratio.", "columns": ["per cent of the modes", "their mean diffusivity in mm²/s", "per cent of the conductivity at 300 K", "their mean participation ratio at Γ", "per cent of the infrared intensity at Γ, by the Born charges of cells 2, 3 and 5"], "by_wavenumber_per_cm": {"0 to 20": [3.7, 0.384, 13.6, 0.43, 0.6], "20 to 40": [11.7, 0.246, 27.4, 0.48, 2.5], "40 to 60": [13.7, 0.171, 22.2, 0.48, 5.8], "60 to 80": [12.1, 0.129, 14.7, 0.45, 7.3], "80 to 100": [10.7, 0.1, 10.0, 0.39, 8.9], "100 to 120": [8.2, 0.066, 5.0, 0.28, 10.9], "120 to 140": [5.2, 0.039, 1.8, 0.16, 10.3], "140 to 160": [4.1, 0.026, 0.9, 0.11, 10.4], "160 to 180": [5.2, 0.028, 1.3, 0.12, 14.1], "180 to 200": [6.0, 0.022, 1.2, 0.13, 10.6], "200 to 220": [6.8, 0.018, 1.1, 0.11, 8.9], "220 to 240": [5.6, 0.011, 0.5, 0.08, 6.5], "240 to 260": [3.7, 0.003, 0.1, 0.04, 1.7], "260 to 280": [3.2, 0.003, 0.1, 0.04, 1.3], "280 to 300": [0.1, 0.0, 0.0, 0.02, 0.1]}}, "dielectric_response": {"method": "Perturbation theory in r²SCAN+rVV10 by our DFT code, on one shifted k-point, with the ions' part from the harmonic modes at Γ. One soft mode can dominate that part in a cell, so these are medians over cells 2, 3 and 5.", "known_error": "These weren't checked against measurements, and defect levels in a quenched cell's gap can inflate them. In 99 chalcogenide cells the electronic constant was a median 6% above that of a method in VASP, and the static one 9%. In cells 2, 3 and 5, the program warned that the k-points may be too few for this response.", "electronic_dielectric_constant": 10.8, "static_dielectric_constant": 19.9, "mean_born_charges_e": {"In": 3.28, "Se": -0.75, "Te": 1.26}}, "notes_on_the_results": {"remarks": ["One melt gave no relaxation. The relaxation stalled."]}, "run_times": ["r²SCAN+rVV10 relaxation, perturbation theory and Allen–Feldman sums in our DFT code, 2 runs (98 to 102 atoms): 1,134 to 1,202 s each on 16 vCPUs (AMD EPYC).", "r²SCAN+rVV10 relaxation, perturbation theory with a field and Allen–Feldman sums in our DFT code, 3 runs (98 to 102 atoms): 1,182 to 3,374 s each on 16 vCPUs (AMD EPYC)."]}